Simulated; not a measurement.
{"formula": "Sm2UN4", "space_group": "Pbam", "property": "electric field gradients and quadrupole couplings", "method": {"name": "r²SCAN", "program": "our DFT code", "known_error": "In our tests on 74 crystals, 83 quadrupole couplings of various elements lay typically 10% from the measured ones, and within 25% four times in five, though small ones can be far off."}, "notes": ["The gradients are for atoms at rest. Vzz is the tensor's principal value of largest size. A coupling is the size of eQVzz/h, for the isotope's tabulated quadrupole moment Q (Stone, IAEA, INDC(NDS)-0833, 2021). A site's number counts its element's sites in the structure's order. The gradients are calculated with harder PAW data than usual, which can change the gradients at elements other than U by about a tenth.", "Spin–orbit coupling is left out, which can move the gradients at and beside U. In our tests it moved some heavy elements' by next to nothing, and Bi's in Bi₂Se₃ by over half.", "Any hyperfine field from the 4f moments of Sm is left out.", "The remaining notes are on the crystal's structure and ground state.", "Sm is calculated as trivalent, with its 4f electrons held in the core, so their moment and levels are left out. Its PAW file is pslibrary's, regenerated with an added f projector that was set by agreement with VASP.", "Sm's empty 4f level may really lie below the conduction band, and narrow the gap.", "In our tests against measurement, r²SCAN bound U₂N₃ too strongly, by 0.12 to 0.15 eV per atom, though it had UN's formation energy right.", "The gap in r²SCAN is typically 20 to 30% too narrow, by our tests.", "With spin–orbit coupling a gap in r²SCAN is usually too narrow, so it needn't be nearer the real one than the gap without.", "The ground state's values with spin–orbit coupling are our DFT code's without it, plus the changes that VASP finds in r²SCAN, since our DFT code can't add it with our PAW files that hold 4f electrons in the core."], "caution": "Some of these results are doubtful; see the notes after them.", "structure": {"cell": {"a": 5.926, "b": 9.869, "c": 3.576}, "sites": [["Sm", "4g", 0.0656, 0.3226, 0], ["U", "2b", 0, 0, 0.5], ["N", "4g", 0.227, 0.0448, 0], ["N", "4h", 0.1399, 0.8097, 0.5]], "relaxed_in": "r²SCAN", "starting_structure": "a calculated one from the Alexandria database"}, "values": {"sites": {"Sm": {"Vzz_1e21_V_per_m2": null}, "U": {"Vzz_1e21_V_per_m2": -52.3, "asymmetry": 0.68, "Vzz_axis": "along c"}, "N1": {"Vzz_1e21_V_per_m2": 0.73, "asymmetry": 0.28, "isotope": "14N", "quadrupole_coupling_size_MHz": 0.361, "highest_NQR_line_MHz": 0.296}, "N2": {"Vzz_1e21_V_per_m2": 0.67, "asymmetry": 0.93, "isotope": "14N", "quadrupole_coupling_size_MHz": 0.333, "highest_NQR_line_MHz": 0.328}}}, "ground_state": {"method": "r²SCAN", "program": "our DFT code", "energy_above_hull_meV_per_atom": 0, "magnetic_order_without_4f_moments": "none"}, "notes_on_the_results": {"notes": ["In 10²¹ V/m², Vzz comes out as −11.1 (asymmetry 0.00) at Sm. That isn't given as a value, since the 4f electrons are frozen as a round shell, which leaves out their own gradient.", "Where the asymmetry is near 1, Vzz's sign and axis say little.", "The remaining notes are on the crystal's structure and ground state.", "The ground state's band edges weren't searched for again with spin–orbit coupling, so its gap with that may be too wide."]}, "run_times": {"this_property": ["Our DFT code, r²SCAN single point with electric field gradients (14 atoms, 180 k-points, 800 eV cutoff): 1.7 min on 4 vCPUs (Intel Xeon)."]}}